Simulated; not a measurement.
{"subject": "2H-MoS₂ with Se on 1% of the S sites (3.7×10²⁰ cm⁻³)", "series": ["Dopants on 1% of the S sites of 2H-MoS₂ (3.7×10²⁰ cm⁻³)", "Se on S in 2H-MoS₂"], "host": {"name": "2H-MoS₂", "space_group": "P6_3/mmc", "conventional_vectors_ang": {"a": [3.173, 0.0, 0.0], "b": [-1.587, 2.748, 0.0], "c": [0.0, 0.0, 12.436]}, "about": "Its lattice was relaxed beforehand in our DFT code, with r²SCAN+rVV10. It's the bulk layered crystal, and not a monolayer. Where the cell has several layers, only one holds a dopant.", "conduction_edge_at": "0.53 of the way from Γ to K", "valence_edge_at": "Γ"}, "cell": {"about": "One neutral dopant in a periodic cell with the undoped lattice, so the dopants form an ordered array, all of them substitutional, with no pairs, clusters or compensating defects. It doesn't show whether so much can be dissolved, or how much of it would be active in a real sample. In particular, one neutral dopant can't form a negative DX centre by taking another's electron.", "formula": "Mo50S99Se", "nearest_dopants_apart_ang": 12.4, "vectors_ang": [[0.0, 0.0, -12.436], [7.933, -13.74, 0.0], [-7.933, -13.74, 0.0]]}, "structure": {"method": "r²SCAN+rVV10 in VASP 6.6.1 (our patched build), on a k-mesh of 3×3×3, through Γ, with our own optimiser. PBEsol first relaxed 6 starts with no symmetry in a cell of 72 atoms: the dopant on its site, with its neighbours moved out or in, with a bond broken in either of two ways, and shaken. r²SCAN+rVV10 then relaxed the lowest few there, each with the symmetry that it nearly had, and the best once more with no symmetry and a bond stretched. The lowest, and up to three others that might be lower at this concentration, were then relaxed in this cell. A form with less symmetry is taken only if it's lower by about 0.03 eV. In r²SCAN+rVV10, a dopant whose valence differs from the replaced atom's began with a moment, and unless one is given lost it, or was lower without it. A hybrid's own relaxation, which wasn't run, might trap a carrier that this leaves free.", "site": "S site, beside 3 Mo", "point_group": "3m", "keeps_the_site's_symmetry": true, "dopant's_move_ang": 0.16, "bonds_ang": ["Mo 2.522", "Mo 2.522", "Mo 2.522"], "the_replaced_atom's_bonds_ang": ["Mo 2.405", "Mo 2.405", "Mo 2.405"], "atoms_near_the_dopant_ang": ["Se 0.000 0.000 0.000", "Mo 0.000 1.852 1.712", "Mo -1.604 -0.926 1.712", "Mo 1.604 -0.926 1.712", "S -1.594 -2.761 0.160", "S 1.594 2.761 0.160", "S 1.594 -2.761 0.160", "S 3.188 0.000 0.160", "S -1.594 2.761 0.160", "S -3.188 0.000 0.160", "S 0.000 0.000 3.242", "S 0.000 1.835 -2.952", "S -1.589 -0.918 -2.952", "S 1.589 -0.918 -2.952", "Mo 0.000 -3.667 1.718", "Mo 3.176 1.833 1.718", "Mo -3.176 1.833 1.718"]}, "lattice_strain": {"method": "r²SCAN+rVV10 in VASP 6.6.1 (our patched build): the doped cell's stress, less the undoped cell's and corrected for the plane waves' cutoff and the forces left on its atoms, over the host's stiffness. This is the strain that would free the cell, to first order, averaged over the dopant's orientations. It includes the free carriers' own effect. The bands below are at the undoped lattice, and the gap's further change is the undoped host's under this strain, in r²SCAN+rVV10.", "known_error": "Against measured lattices, for 17 dopants in Si, Ge, diamond, GaAs, GaSb and two oxides, the median error in the strain over the dopants' density was 0.25 Å³, or 9%, with every sign right, which passed our check. In those oxides, Nb's in SrTiO₃ was 1% too large, and Sn's in In₂O₃ 37% too small. It has no layered host.", "mean_linear_strain_percent": 0.055, "by_axis_percent": {"across c": 0.038, "along c": 0.087}, "linear_strain_over_the_dopants'_density_ang3": 1.48, "gap's_further_change_eV": 0.004}, "bands": {"method": "Each method is a self-consistent run in VASP 6.6.1 (our patched build) on the structure above, with a Gaussian smearing of 0.08 eV and no spin–orbit coupling. Our own script unfolds its orbitals by projecting them on the host's Bloch states. A doped cell's band edge is where most of the weight of the host's edge state has gone, so the dopant's own states may lie in the gap beyond it. Where the dopant splits degenerate states, an edge or valley is the mean of those that fold onto one k-point of the cell. Changes are from the same cell with no dopant, and an edge's own shift is against the mean potential at the cores of the host's atoms beyond the dopant's neighbours. A share on an atom is that of the weight within all the atoms' spheres. Carriers count as free where over half of their orbital (or 35%, if that gives a whole number of them) lies on the host's few states nearest the edge, or nearly all on its nearest dozen, and the edge itself holds some. Two filled orbitals that share one such state evenly count as one. The plane waves reach 330 eV, with the PAW files Mo_sv, S_GW and Se_GW.", "known_error": "It missed our check on the differences between one host's dopants. In our tests on F in ZnO and Al in Si, a cutoff of 620 eV with finer grids moved the meta-GGAs' change of gap, Fermi level and mass by at most 1%. For Al in 54 atoms of Si, a finer k-mesh moved HSE06's by 3%, 1% and under 1%. The array's shape matters. For 147 dopants in two shapes of cell, scaled to one concentration, r²SCAN's change of gap differed by a median of 0.012 eV (28% of it), and for one in ten by over 0.04 eV, or more than its own size.", "r²SCAN, a meta-GGA": {"k_mesh": "3×3×3, through Γ", "spin": "It was run without spin.", "outcome": "It gives no free carriers.", "undoped_gap_eV": 1.03, "gap_change_eV": -0.004, "conduction_edge": {"shift_eV": -0.005, "weight_kept_percent": 100, "on_the_dopant_percent": 0.4}, "valence_edge": {"shift_eV": -0.001, "weight_kept_percent": 100, "on_the_dopant_percent": 0.3}, "gap_between_the_cell's_filled_and_empty_bands_at_the_k_points_run_eV": 1.026, "next_valleys": [{"band": "conduction", "at": "K", "from_the_edge_when_undoped_eV": 0.064, "change_eV": 0.009}], "conduction_band_at_the_level_that_one_electron_for_each_dopant_would_reach": {"slope_over_the_undoped_band's": 1.01, "at_each_pair_of_k_points": [1.01, 1.01], "with_only_the_seven_nearest_put_down_to_the_array": 1.01, "with_the_array's_own_slowing": 1.01, "weight_kept_percent": 100, "on_the_dopant_percent": 0.4, "on_the_replaced_atom_when_undoped_percent": 0.3}}, "TASK, a meta-GGA made for band gaps": {"k_mesh": "3×3×3, through Γ", "spin": "It was run without spin.", "outcome": "It gives no free carriers.", "undoped_gap_eV": 1.226, "gap_change_eV": -0.004, "conduction_edge": {"shift_eV": -0.005, "weight_kept_percent": 100, "on_the_dopant_percent": 0.4}, "valence_edge": {"shift_eV": 0.0, "weight_kept_percent": 100, "on_the_dopant_percent": 0.3}, "gap_between_the_cell's_filled_and_empty_bands_at_the_k_points_run_eV": 1.146, "next_valleys": [{"band": "conduction", "at": "K", "from_the_edge_when_undoped_eV": -0.072, "change_eV": 0.009}], "conduction_band_at_the_level_that_one_electron_for_each_dopant_would_reach": {"slope_over_the_undoped_band's": 1.01, "at_each_pair_of_k_points": [1.01, 1.01], "with_only_the_seven_nearest_put_down_to_the_array": 1.01, "with_the_array's_own_slowing": 1.01, "weight_kept_percent": 100, "on_the_dopant_percent": 0.4, "on_the_replaced_atom_when_undoped_percent": 0.3}, "notes": ["The cell's own gap is narrower than that between these edges, since other states lie between them.", "In this method the undoped conduction band has another state 0.07 eV further into the gap than the edge that is followed, and so a narrower gap than is given."]}, "LAK, a meta-GGA made for gaps and bonding": {"k_mesh": "3×3×3, through Γ", "spin": "It was run without spin.", "outcome": "It gives no free carriers.", "undoped_gap_eV": 1.08, "gap_change_eV": -0.003, "conduction_edge": {"shift_eV": -0.004, "weight_kept_percent": 100, "on_the_dopant_percent": 0.4}, "valence_edge": {"shift_eV": -0.001, "weight_kept_percent": 100, "on_the_dopant_percent": 0.3}, "gap_between_the_cell's_filled_and_empty_bands_at_the_k_points_run_eV": 1.077, "next_valleys": [{"band": "conduction", "at": "K", "from_the_edge_when_undoped_eV": 0.038, "change_eV": 0.009}], "conduction_band_at_the_level_that_one_electron_for_each_dopant_would_reach": {"slope_over_the_undoped_band's": 1.01, "at_each_pair_of_k_points": [1.01, 1.01], "with_only_the_seven_nearest_put_down_to_the_array": 1.01, "with_the_array's_own_slowing": 1.01, "weight_kept_percent": 100, "on_the_dopant_percent": 0.4, "on_the_replaced_atom_when_undoped_percent": 0.3}}, "no_result": {"HSE06": "It wasn't run in this cell."}, "agreement": "The methods agree on the number of free carriers. At the undoped lattice the gap changes by no more than 0.01 eV in r²SCAN, TASK and LAK."}, "run_times": ["PBEsol relaxation of a doped cell in VASP, 6 runs (72 atoms): 595 to 1,209 s each on 8 vCPUs (AMD EPYC, Intel Xeon).", "r²SCAN+rVV10 relaxation of a doped cell in VASP, 3 runs (72 to 150 atoms): 975 to 2,749 s each on 32 vCPUs (AMD EPYC, Intel Xeon).", "r²SCAN bands of the doped cell in VASP (150 atoms): 2,757 s on 32 vCPUs (AMD EPYC).", "r²SCAN bands of the undoped cell in VASP (150 atoms): 2,650 s on 32 vCPUs (AMD EPYC).", "TASK bands of the doped cell in VASP (150 atoms): 1,932 s on 32 vCPUs (AMD EPYC).", "TASK bands of the undoped cell in VASP (150 atoms): 2,311 s on 32 vCPUs (Intel Xeon).", "LAK bands of the doped cell in VASP (150 atoms): 3,005 s on 32 vCPUs (Intel Xeon).", "LAK bands of the undoped cell in VASP (150 atoms): 1,501 s on 32 vCPUs (Intel Xeon).", "r²SCAN+rVV10 stress of the doped cell in VASP (150 atoms): 6,906 s on 32 vCPUs (Intel Xeon).", "r²SCAN+rVV10 stress of the undoped cell in VASP (150 atoms): 3,238 s on 32 vCPUs (AMD EPYC)."]}